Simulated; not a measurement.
{"formula": "Ba2Cu2TeSF2", "space_group": "P4mm", "property": "Seebeck coefficient against doping and temperature", "of": {"carriers": "holes"}, "method": {"name": "Boltzmann equation at a constant relaxation time, on r²SCAN's bands with spin–orbit coupling", "program": "The DFT code and BoltzTraP2 26.3.1", "known_error": "In our only tests with gaps over 1 eV in r²SCAN, on three oxides and TiCoSb, whose gaps reach 2.2 eV, it fell short of all 14 measured coefficients, typically by a third. Our checks add no k-points between the lines that a note describes, so a value can occasionally be off by several times what they show, above all where many bands cross near an edge, as in a supercell."}, "notes": ["Each mass is that of one parabolic band with as many holes and the same conductivity or Seebeck coefficient.", "While one sign of carrier conducts, the coefficient depends on how the relaxation time changes with energy, and not on its length. The second set of values has scattering in proportion to the density of states, which in doped crystals missed measurements by more, nearly always falling short, and sometimes had the wrong sign.", "Doping only moves the Fermi level in the static crystal's bands, which is crude at 10²¹ per cm³. Phonon drag and polarons are left out, and whether the crystal can be so doped or so heated isn't calculated.", "The remaining notes are on the crystal's structure and ground state.", "r²SCAN puts Cu's and Ag's filled d levels too high, so such a compound's gap is typically 0.6 to 1.1 eV too narrow, and can close."], "caution": "Some of these results are doubtful; see the notes after them.", "structure": {"cell": {"a": 4.242, "c": 9.36}, "sites": [["Ba", "1a", 0, 0, 0], ["Ba", "1b", 0.5, 0.5, 0.3331], ["Cu", "2c", 0.5, 0, 0.7016], ["Te", "1a", 0, 0, 0.5314], ["S", "1b", 0.5, 0.5, 0.8347], ["F", "2c", 0.5, 0, 0.1684]], "relaxed_in": "r²SCAN", "starting_structure": "a calculated one from the Open Quantum Materials Database"}, "values": {"net_doping_per_cm3": [1e+18, 1e+19, 1e+20, 1e+21], "seebeck_coefficient_microvolt_per_K": {"300 K": [523, 325, 140, 58], "600 K": [621, 424, 235, 99], "900 K": [686, 489, 295, 130]}, "seebeck_coefficient_with_scattering_by_density_of_states_microvolt_per_K": {"300 K": [491, 293, 103, 29], "600 K": [565, 367, 175, 52], "900 K": [618, 422, 228, 76]}, "seebeck_coefficient_by_axis_microvolt_per_K": {"a": {"300 K": [523, 325, 140, 58], "600 K": [621, 424, 235, 99], "900 K": [686, 489, 295, 130]}, "c": {"300 K": [431, 234, 70, 60], "600 K": [582, 387, 224, 121], "900 K": [635, 503, 321, 178]}}, "conductivity_over_relaxation_time_1e18_per_ohm_m_s": {"300 K": [0.032, 0.32, 2.9, 21], "600 K": [0.026, 0.26, 2.5, 20], "900 K": [0.023, 0.23, 2.2, 19]}, "conductivity_over_relaxation_time_by_axis_1e18_per_ohm_m_s": {"a": {"300 K": [0.048, 0.47, 4.3, 31], "600 K": [0.039, 0.39, 3.7, 31], "900 K": [0.034, 0.34, 3.3, 29]}, "c": {"300 K": [0.00013, 0.0011, 0.0053, 0.046], "600 K": [5.8e-05, 0.00057, 0.0046, 0.044], "900 K": [5e-05, 0.00048, 0.0046, 0.046]}}, "undoped_seebeck_coefficient_microvolt_per_K": {"900 K": -356}, "undoped_seebeck_coefficient_with_scattering_by_density_of_states_microvolt_per_K": {"900 K": -725}, "undoped_seebeck_coefficient_by_axis_microvolt_per_K": {"a": {"900 K": -322}, "c": {"900 K": -918}}, "undoped_conductivity_over_relaxation_time_1e18_per_ohm_m_s": {"900 K": 0.00085}, "undoped_conductivity_over_relaxation_time_by_axis_1e18_per_ohm_m_s": {"a": {"900 K": 0.0012}, "c": {"900 K": 0.00015}}, "undoped_carriers_of_each_sign_per_cm3": {"900 K": 1.1e+16}, "fermi_level_below_the_valence_band_top_eV": {"300 K": [-0.1, -0.04, 0.04, 0.22], "600 K": [-0.26, -0.14, 0.0, 0.2], "900 K": [-0.43, -0.26, -0.07, 0.18]}, "conductivity_mass_in_electron_masses": {"300 K": [0.88, 0.89, 0.99, 1.4], "600 K": [1.1, 1.1, 1.1, 1.4], "900 K": [1.2, 1.2, 1.3, 1.5]}, "seebeck_mass_in_electron_masses": {"300 K": [1.3, 1.2, 1.2, 2.0], "600 K": [1.3, 1.3, 1.4, 1.8], "900 K": [1.5, 1.5, 1.5, 1.7]}, "highest_power_factor_over_relaxation_time_1e10_W_per_m_K2_s": {"300 K": 7.1, "600 K": 20, "900 K": 33}, "doping_at_that_power_factor_per_cm3": {"300 K": 1e+21, "600 K": 9e+20, "900 K": 8e+20}, "seebeck_coefficient_at_that_power_factor_microvolt_per_K": {"300 K": 59, "600 K": 106, "900 K": 142}, "with_a_coefficient_of_at_least_100_microvolt_per_K": {"highest_power_factor_over_relaxation_time_1e10_W_per_m_K2_s": {"300 K": 5.7}, "doping_at_that_power_factor_per_cm3": {"300 K": 7e+19}, "seebeck_coefficient_at_that_power_factor_microvolt_per_K": {"300 K": 162}}, "gap_of_these_bands_eV": 1.45}, "ground_state": {"method": "r²SCAN", "program": "dft", "energy_above_hull_meV_per_atom": 20, "magnetic_order": "none"}, "notes_on_the_results": {"notes": ["The bands have a gap of 1.45 eV, against a gap of 1.55 eV without spin–orbit coupling.", "Within 0.3 eV of their top, the valence bands have maxima at Γ (one valley) and at Γ (one valley, 0.18 eV lower).", "The sums count the calculated bands' states within 1.2 eV of the band edges, with BoltzTraP2's limit on the Fermi function's argument (fd._FD_XMAX) set to 60. For the second set, our script finds the mean squared velocity at each energy in bins of 0.005 meV, on up to eight randomly shifted k-meshes.", "BoltzTraP2 interpolated the bands from 437 k-points that symmetry leaves distinct, and misses further points near the edges by about 1 meV. The crystal's lattice planes lie up to 9.4 Å apart, so each k-point near a band edge was put on a line of 16 across the zone, at right angles to those planes. As a check, the sums were repeated with lines of half as many, and with a Fourier series that is smoother from one line to the next, each time with other random shifts. That changes the given tables of Seebeck coefficients and conductivities by 4% or less, with a coefficient's size taken as at least 86 μV/K and at most 500.", "The undoped values hang on the gap, and the coefficient above all on the assumption that electrons and holes have the same relaxation time. At 900 K they hold only for a perfect crystal, since a real one's defects can outnumber so few carriers. At 300 and 600 K so few carriers cross the gap that they aren't given.", "The values without an axis are for grains of all orientations side by side. It can conduct under 5% as well along c as it does at best, so the coefficient there is of little use, and a few carriers of the other sign can set it.", "The highest power factor is sought among the dopings of 10¹⁷ to 10²¹ per cm³ that give the coefficient the carriers' own sign, and leave the Fermi level within 0.5 eV of the gap. At 300 K its coefficient is under 100 μV/K in size, so the carriers' own conduction of heat would leave a poor thermoelectric."]}, "run_times": {"this_property": ["r²SCAN+SOC single point with band energies, 3 runs (8 atoms, 64 k-points): from 8 s (bands at 40 k-points) to 34 s (bands at 75 k-points) on 16 vCPUs, summing to 72 s.", "r²SCAN+SOC single point with band energies, 2 runs (8 atoms, 64 k-points): 94 s (bands at 150 k-points) and 2.4 min (bands at 151 k-points) on 4 vCPUs (Intel Xeon).", "BoltzTraP2, band interpolation and Boltzmann transport, 3 runs (8 atoms, 14 bands): from 18 s to 19 s (both of those: 437 irreducible k-points) on 4 vCPUs (AMD EPYC), summing to 55 s.", "BoltzTraP2, band interpolation and search for valleys (8 atoms, 14 bands, 142 irreducible k-points): 2 s on 4 vCPUs (AMD EPYC).", "Together these used 39 vCPU-minutes."]}}